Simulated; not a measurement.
{"subject": "A step of wet etching: the Ge–Si bond of GeH(GeH₃)₂–SiH₃, attacked in water by H₂O₂, as an oxidant, with 3 further water molecules", "context": "The cluster is a free molecule that stands for one site of SiGe, with no lattice to hold it. The etchant is met in peroxide baths. Clusters and etchants are crossed systematically, so this needn't be a workable etch, and one step's rate isn't a film's etch rate.", "cluster_smiles": "[GeH3][GeH:1]([GeH3])[SiH3:2]", "etchant_smiles": "[OH:3][OH:4]", "numbered_atoms": "1 is the centre, 2 leaves it, and 3 or an atom like it attacks, and parts from 4. Protons on N, O, S and halogens are free to move, so the names are of the starting forms.", "total_charge": 0, "method": {"search": "A learned potential (OrbMol-v2), with a correction for the solvent that we fitted to DFT, searched at random for the complexes, intermediates and saddles, with protons passing directly or by way of the other molecules. It kept only paths on which the named etchant breaks the named bond, though a water may bind the centre too, and which leave the cluster's other bonds whole. So an attack by another of the molecules, on another bond or on a capping group may be faster. Most of that search ran on a quicker network that we taught to copy the potential, which then refined the lowest. All structures are closed shells, so no path by way of radicals, or of the solid's own electrons and holes, was searched.", "structures_and_vibrations": "B3LYP-D4 in PySCF, in a C-PCM continuum of water with SMD's radii (but at least 2 Å for metals), then converged the lowest candidates, followed each saddle downhill to both its ends by relaxations in short steps, and gave the vibrations, by differences of its forces. Its basis is def2-SVP on H to F, and def2-TZVP on heavier atoms without the main groups' f functions, with diffuse functions on N, chalcogens and halogens. Every structure, vibration and energy here is from DFT or beyond. ", "energies": "Final energies are single points by PySCF, in the def2-TZVPD basis with density fitting, in SMD's continuum of water at 25 °C, with SMD18's radii for Br and I and at least 2 Å for each metal. Elements past Kr have def2's scalar-relativistic core potentials, and there is no other relativity, no spin–orbit coupling and no counterpoise correction. The second continuum is C-PCM, with 1.2 times the van der Waals radii (1.32 Å for H, and at least 2.4 Å for metals) and no surface tensions. The values in a vacuum are on the same structures. There most ions with two or more negative charges don't bind their last electrons, which only the basis holds in. CCSD(T) is a composite estimate of its basis limit in a vacuum, with ωB97M-V's solvation energy added: Hartree–Fock in quadruple zeta, MP2's correlation extrapolated from triple and quadruple zeta (both by PySCF), and Psi4's DLPNO-CCSD(T) less its local MP2 in triple zeta, with its normal cut-offs, but for a tight one on pairs and looser ones on triples. The bases are jun-cc-pV(n+d)Z for H, B to F and Al to Cl, cc-pwCVnZ for the d block, and aug-cc-pwCVnZ less its highest diffuse shell for the heavier p block, with core potentials from Cu on. The d block's outer cores and the heavier p block's d shells are correlated, and other cores are frozen. On 14 small reactions of ours, the local approximation was 0.014 eV (0.6% of their mean size) from canonical CCSD(T) on average, and at most 0.04 eV (3%), and bound every complex a little too weakly.", "charges_and_bond_orders": "Charges, Wiberg's bond orders (both in intrinsic atomic orbitals) and frontier levels are ωB97M-V's in SMD. Atoms are numbered by their lines in that point's own structure, and angles are in degrees.", "free_energies": "A free energy adds to each method's energy the zero-point and thermal terms of a rigid rotor and harmonic oscillator, with Grimme's free-rotor entropy for soft modes, at 1 mol/L. Each state is the lowest arrangement that was found for it, with no symmetry number or entropy of conformers, so values are for one bond. Changes of conformer and of hydrogen bonds, the moves of protons away from an intermediate's centre or within the reactants' and products' complexes, and a metal's uptake of water are all taken to be fast.", "barriers_and_rates": "The barrier is the largest rise in free energy along the path, from the separate reactants, their complex, or any intermediate that is reached before that rise's top. B3LYP-D4, with estimated thermal terms, judges which minima off the path are so reached. But where such a minimum seemed deep enough to raise the barrier, and its way in lay within about 30 kJ/mol of that top, ωB97M-V at 25 °C settles it for all methods. Every method's barrier is along the path that is lowest by ωB97M-V, which needn't be its own lowest. Rates are Eyring's, with no tunnelling or recrossing. The continuum is that of pure water at 25 °C at every temperature, which is a rough stand-in for a hot or concentrated bath, and its own entropy is counted in the energy. Bringing molecules together costs a gas's entropy here, so a barrier from the separate reactants probably grows too fast with temperature, by roughly 15 kJ/mol in 100 K, and these rates give no reliable activation energy."}, "known_errors": "These calculations missed their check against measurements, in every method. On 31 measured rates of molecules in water, ωB97M-V's barriers are 13 kJ/mol (17%) off on average, which is over a hundredfold in rate. It orders 49 of 53 clearly different pairs of molecules' rates rightly, but its differences are about as far off as the measured ones are large. Against 19 etch rates of Si, Ge and their compounds, each taken as one site's barrier, it's 27 kJ/mol (30%) off, and orders only 16 of 21 clear pairs rightly, so it doesn't predict selectivities. Its 22 activation energies are 30 kJ/mol (51%) too low on average. No molecule tested an oxidation, fluoride's attack on Si, or any bond of Si or Ge but Si–O, and nothing tested HfO₂, ZrO₂, a low-k film or any III–V compound but AlN. For bonds of Ge, ωB97M-V rightly makes SiGe slower than Si in TMAH, but with a barrier 40 kJ/mol (46%) too high. That of Ge in H₂O₂ is 57 (83%) too high, which wrongly makes it slower than Si there, though it really etches far faster. In our oxidations by peroxides, ωB97M-V is on average 14 kJ/mol (about 12% of the barrier) above CCSD(T) at 100 highest saddles whose O–O is over 1.7 Å, by up to 49, but on average level with it at 292 shorter ones. So a barrier with a long O–O is probably too high, and its choice between two mechanisms with unlike O–O lengths is unreliable. The products' complex is the lowest oxidised form that was found, which may lie further steps beyond the last saddle. In our own tests, three new searches in place of the one, with an earlier and less thorough way of following them up, moved 102 barriers by 4 kJ/mol (6%) on average, 13 of them by over 10, and by at most 26. Converging and vibrating the structures again in a triple-zeta basis on every atom moved 21 smaller cases' barriers by 1.2 kJ/mol (1.4%) on average, and by at most 4. The forces leave out the grid's response. Adding it, on a finer grid, moved 34 structures' free energies by 0.3 kJ/mol on average (0.4% of a typical barrier), and by at most 3.", "separate_reactants": {"about": "The zero of every level is the cluster alone at 1 mol/L, and the etchant together with its waters at 1 mol/L, each in the continuum.", "cluster": {"centre": "Ge2", "centre's_charge": -0.03, "centre's_neighbours": [{"atoms": "Ge2–Si1", "group": "SiH₃, which leaves", "length_ang": 2.389, "bond_order": 1.0, "charge": 0.44}, {"atoms": "Ge2–Ge3", "group": "GeH₃", "length_ang": 2.439, "bond_order": 0.99, "charge": 0.28, "angle_from_the_leaving_atom": 110}, {"atoms": "Ge2–Ge4", "group": "GeH₃", "length_ang": 2.439, "bond_order": 0.99, "charge": 0.28, "angle_from_the_leaving_atom": 111}, {"atoms": "Ge2–H8", "group": "H", "length_ang": 1.548, "bond_order": 0.96, "charge": -0.06, "angle_from_the_leaving_atom": 109}], "highest_filled_eV": -9.323, "lowest_empty_eV": 1.135}, "etchant_with_its_waters": {"molecules": "H₂O₂ + 3 H₂O", "highest_filled_eV": -10.452}}, "mechanism": "oxidation in several steps", "lowest_path_found": [{"point": "the reactants' complex", "molecules": "Ge₃SiH₁₀ + H₂O₂ + 3 H₂O", "free_energy_at_25_C_kJ_per_mol": {"ωB97M-V": 28.6, "PBE0-D3(BJ)": 27.2, "r²SCAN-D4": 28.8, "LC-ωPBE-D3(BJ)": 26.9, "ωB97M-V in C-PCM": 49.5}, "energy_without_thermal_terms_by_ωB97M-V_kJ_per_mol": -26.3, "centre": "Ge2", "centre's_charge": -0.04, "centre's_neighbours": [{"atoms": "Ge2–Si4", "group": "SiH₃, which leaves", "length_ang": 2.389, "bond_order": 0.99, "charge": 0.45}, {"atoms": "Ge2–Ge1", "group": "GeH₃", "length_ang": 2.439, "bond_order": 0.99, "charge": 0.28, "angle_from_the_leaving_atom": 110}, {"atoms": "Ge2–Ge3", "group": "GeH₃", "length_ang": 2.441, "bond_order": 0.99, "charge": 0.28, "angle_from_the_leaving_atom": 110}, {"atoms": "Ge2–H13", "group": "H", "length_ang": 1.544, "bond_order": 0.96, "charge": -0.06, "angle_from_the_leaving_atom": 109}]}, {"point": "saddle 1", "what": "Between the two ends of its descents, Si4–O6 forms, H26 moves from O9 to O8 and H27 moves from O6 to O9.", "unstable_mode_per_cm": "467i", "that_mode_mostly_changes": ["O9–H26", "O8–H26"], "free_energy_at_25_C_kJ_per_mol": {"ωB97M-V": 106.6, "PBE0-D3(BJ)": 98.1, "r²SCAN-D4": 86.5, "LC-ωPBE-D3(BJ)": 108.5, "ωB97M-V in C-PCM": 120.1}, "energy_without_thermal_terms_by_ωB97M-V_kJ_per_mol": 49.3, "centre": "Ge2", "centre's_charge": -0.06, "centre's_neighbours": [{"atoms": "Ge2–Si4", "group": "SiH₃(O), which leaves", "length_ang": 2.419, "bond_order": 0.91, "charge": 0.56}, {"atoms": "Ge2–Ge1", "group": "GeH₃", "length_ang": 2.442, "bond_order": 0.98, "charge": 0.26, "angle_from_the_leaving_atom": 125}, {"atoms": "Ge2–Ge3", "group": "GeH₃", "length_ang": 2.447, "bond_order": 0.99, "charge": 0.26, "angle_from_the_leaving_atom": 108}, {"atoms": "Ge2–H13", "group": "H", "length_ang": 1.556, "bond_order": 0.96, "charge": -0.08, "angle_from_the_leaving_atom": 107}], "other_changing_bonds": [{"atoms": "Si4–O6", "length_ang": 2.021, "bond_order": 0.29}, {"atoms": "O6–H27", "length_ang": 1.566, "bond_order": 0.17}, {"atoms": "O8–H26", "length_ang": 1.162, "bond_order": 0.47}, {"atoms": "O9–H26", "length_ang": 1.264, "bond_order": 0.37}, {"atoms": "O9–H27", "length_ang": 1.023, "bond_order": 0.67}]}, {"point": "intermediate 1", "what": "an intermediate with the bond whole", "molecules": "Ge₃SiH₁₁O₂⁻ + H₃O⁺ + 2 H₂O", "free_energy_at_25_C_kJ_per_mol": {"ωB97M-V": 101.2, "PBE0-D3(BJ)": 93.1, "r²SCAN-D4": 82.1, "LC-ωPBE-D3(BJ)": 102.5, "ωB97M-V in C-PCM": 110.9}, "energy_without_thermal_terms_by_ωB97M-V_kJ_per_mol": 48.4, "centre": "Ge2", "centre's_charge": -0.06, "centre's_neighbours": [{"atoms": "Ge2–Si4", "group": "SiH₃(O), which leaves", "length_ang": 2.415, "bond_order": 0.91, "charge": 0.56}, {"atoms": "Ge2–Ge1", "group": "GeH₃", "length_ang": 2.442, "bond_order": 0.99, "charge": 0.27, "angle_from_the_leaving_atom": 110}, {"atoms": "Ge2–Ge3", "group": "GeH₃", "length_ang": 2.442, "bond_order": 0.98, "charge": 0.27, "angle_from_the_leaving_atom": 110}, {"atoms": "Ge2–H13", "group": "H", "length_ang": 1.55, "bond_order": 0.95, "charge": -0.08, "angle_from_the_leaving_atom": 117}], "imaginary_modes_counted_as_real_per_cm": ["6i"]}, {"point": "saddle 2", "what": "Between the two ends of its descents, Ge2–O6 forms, Ge2–Si4 breaks, O5–O6 breaks, H22 moves from O7 to O8 and H24 moves from O8 to O5.", "unstable_mode_per_cm": "338i", "that_mode_mostly_changes": ["O5–O6", "Ge2–O6"], "free_energy_at_25_C_kJ_per_mol": {"ωB97M-V": 131.6, "PBE0-D3(BJ)": 114.6, "r²SCAN-D4": 86.7, "LC-ωPBE-D3(BJ)": 151.1, "ωB97M-V in C-PCM": 141.4}, "energy_without_thermal_terms_by_ωB97M-V_kJ_per_mol": 75.9, "centre": "Ge2", "centre's_charge": -0.12, "centre's_neighbours": [{"atoms": "Ge2–Si4", "group": "SiH₃(O), which leaves", "length_ang": 2.597, "bond_order": 0.57, "charge": 0.78}, {"atoms": "Ge2–Ge1", "group": "GeH₃", "length_ang": 2.454, "bond_order": 0.99, "charge": 0.24, "angle_from_the_leaving_atom": 122}, {"atoms": "Ge2–Ge3", "group": "GeH₃", "length_ang": 2.455, "bond_order": 0.98, "charge": 0.23, "angle_from_the_leaving_atom": 120}, {"atoms": "Ge2–O6", "group": "O(O)(Si)", "length_ang": 2.731, "bond_order": 0.12, "charge": -0.55, "hydrogen_bonds_accepted": 1, "angle_from_the_leaving_atom": 38}, {"atoms": "Ge2–H13", "group": "H", "length_ang": 1.572, "bond_order": 0.94, "charge": -0.1, "angle_from_the_leaving_atom": 101}], "other_changing_bonds": [{"atoms": "O5–O6", "length_ang": 1.577, "bond_order": 0.87}, {"atoms": "O7–H22", "length_ang": 1.058, "bond_order": 0.59}, {"atoms": "O8–H22", "length_ang": 1.447, "bond_order": 0.24}]}, {"point": "the products' complex", "molecules": "Ge₃SiH₁₀O + 4 H₂O", "free_energy_at_25_C_kJ_per_mol": {"ωB97M-V": -393.4, "PBE0-D3(BJ)": -374.4, "r²SCAN-D4": -384.7, "LC-ωPBE-D3(BJ)": -387.0, "ωB97M-V in C-PCM": -374.8}, "energy_without_thermal_terms_by_ωB97M-V_kJ_per_mol": -455.5, "centre": "Ge2", "centre's_charge": 0.55, "centre's_neighbours": [{"atoms": "Ge2–Si4", "group": "SiH₃(O), which leaves", "length_ang": 3.19, "bond_order": 0, "charge": 1.01}, {"atoms": "Ge2–Ge1", "group": "GeH₃", "length_ang": 2.438, "bond_order": 0.97, "charge": 0.29}, {"atoms": "Ge2–Ge3", "group": "GeH₃", "length_ang": 2.445, "bond_order": 0.96, "charge": 0.27}, {"atoms": "Ge2–O6", "group": "O(Si)", "length_ang": 1.852, "bond_order": 0.67, "charge": -0.96, "hydrogen_bonds_accepted": 1}, {"atoms": "Ge2–H13", "group": "H", "length_ang": 1.549, "bond_order": 0.94, "charge": -0.08}]}], "barrier": {"at_25_C_kJ_per_mol": {"ωB97M-V": 131.6, "PBE0-D3(BJ)": 114.6, "r²SCAN-D4": 86.7, "LC-ωPBE-D3(BJ)": 151.1, "ωB97M-V in C-PCM": 141.4}, "range_over_the_methods_kJ_per_mol": 64.4, "that_range_as_percent_of_ωB97M-V's_barrier": 49, "by_ωB97M-V_it_runs": "from the separate reactants to saddle 2", "its_parts_by_ωB97M-V_kJ_per_mol": {"energy_in_a_vacuum": 53.0, "the_continuum": 22.9, "zero_point_energy": -0.6, "thermal_enthalpy": -3.5, "minus_T_times_entropy": 59.8}, "the_same_rise_by_the_structures'_B3LYP-D4_kJ_per_mol": 127.8}, "rates": [{"celsius": 25, "barrier_by_ωB97M-V_kJ_per_mol": 131.6, "log10_of_the_rate_per_second_with_1_mol_per_L_of_etchant": {"ωB97M-V": -10.3, "PBE0-D3(BJ)": -7.3, "r²SCAN-D4": -2.4, "LC-ωPBE-D3(BJ)": -13.7, "ωB97M-V in C-PCM": -12.0}, "log10_of_the_dilute_rate_constant_from_the_separate_reactants_by_ωB97M-V_L_per_mol_s": -10.3}, {"celsius": 80, "barrier_by_ωB97M-V_kJ_per_mol": 143.0, "log10_of_the_rate_per_second_with_1_mol_per_L_of_etchant": {"ωB97M-V": -8.3, "PBE0-D3(BJ)": -5.8, "r²SCAN-D4": -1.7, "LC-ωPBE-D3(BJ)": -11.2, "ωB97M-V in C-PCM": -9.7}}], "another_path": {"mechanism": "oxidation in one step", "points": ["the reactants' complex", {"point": "saddle 3", "what": "Between the two ends of its descents, Ge2–O6 forms, Si4–O6 forms, Ge2–Si4 breaks, O5–O6 breaks, H21 moves from O6 to O9, H23 moves from O7 to O5, H25 moves from O8 to O7 and H26 moves from O9 to O8.", "unstable_mode_per_cm": "486i", "that_mode_mostly_changes": ["O5–O6", "Ge2–O6", "O5–H23"], "free_energy_at_25_C_kJ_per_mol": {"ωB97M-V": 132.8, "PBE0-D3(BJ)": 117.1, "r²SCAN-D4": 86.6, "LC-ωPBE-D3(BJ)": 151.7, "ωB97M-V in C-PCM": 145.6}, "energy_without_thermal_terms_by_ωB97M-V_kJ_per_mol": 73.5, "centre": "Ge2", "centre's_charge": -0.05, "centre's_neighbours": [{"atoms": "Ge2–Si4", "group": "SiH₃(O), which leaves", "length_ang": 2.518, "bond_order": 0.71, "charge": 0.68}, {"atoms": "Ge2–Ge1", "group": "GeH₃", "length_ang": 2.444, "bond_order": 0.98, "charge": 0.25, "angle_from_the_leaving_atom": 125}, {"atoms": "Ge2–Ge3", "group": "GeH₃", "length_ang": 2.446, "bond_order": 0.98, "charge": 0.26, "angle_from_the_leaving_atom": 109}, {"atoms": "Ge2–O6", "group": "O(O)(Si)", "length_ang": 2.618, "bond_order": 0.15, "charge": -0.56, "hydrogen_bonds_accepted": 1, "angle_from_the_leaving_atom": 41}, {"atoms": "Ge2–H13", "group": "H", "length_ang": 1.56, "bond_order": 0.95, "charge": -0.08, "angle_from_the_leaving_atom": 102}], "other_changing_bonds": [{"atoms": "Si4–O6", "length_ang": 1.815, "bond_order": 0.45}, {"atoms": "O5–O6", "length_ang": 1.612, "bond_order": 0.81}, {"atoms": "O5–H23", "length_ang": 1.443, "bond_order": 0.23}, {"atoms": "O7–H23", "length_ang": 1.06, "bond_order": 0.6}, {"atoms": "O7–H25", "length_ang": 1.061, "bond_order": 0.59}, {"atoms": "O8–H25", "length_ang": 1.443, "bond_order": 0.24}]}, "the products' complex"], "barrier_at_25_C_kJ_per_mol": {"ωB97M-V": 132.8, "PBE0-D3(BJ)": 117.1, "r²SCAN-D4": 86.6, "LC-ωPBE-D3(BJ)": 151.7, "ωB97M-V in C-PCM": 145.6}}, "net_reaction": {"about": "That bond's reaction with the neutral reagent, between separate molecules in the continuum with no explicit water, each at 1 mol/L but for water, which is pure. The path's own products may differ from these, as by taking up water. Against eight measured equilibria, ωB97M-V's net reactions are 28 kJ/mol (109%) too favourable for the four in which HF replaces a borate's OH, and 6 (47%) off on average for the rest.", "smiles": "OO + [SiH3][GeH]([GeH3])[GeH3] >> O + [SiH3][O][GeH]([GeH3])[GeH3]", "free_energy_at_25_C_kJ_per_mol": {"ωB97M-V": -414.8, "PBE0-D3(BJ)": -393.4, "r²SCAN-D4": -404.8, "LC-ωPBE-D3(BJ)": -407.7, "CCSD(T)": -420.2, "ωB97M-V in C-PCM": -411.1}, "energy_without_thermal_terms_by_ωB97M-V_kJ_per_mol": -428.8}, "other_saddles_or_held_points": {"about": "These are the structures' own B3LYP-D4 energies, with no thermal terms, above the reactants' complex. None is on the paths above.", "list": [{"between": ["the products' complex", "an intermediate with the bond broken and nothing in its place"], "is_a_saddle": true, "energy_kJ_per_mol": 99.3, "changing_bonds_ang": ["Ge–O 3.15", "O–O 1.47", "O–H 1.46", "O–H 1.05"]}, {"between": ["intermediate 1", "an intermediate with the bond broken and nothing in its place"], "is_a_saddle": true, "energy_kJ_per_mol": 99.9, "changing_bonds_ang": ["Ge–Si 2.78"]}]}, "starts_in_the_search": 8180, "series": ["GeH–SiH₃, with SiH₃ or GeH₃ on the centre, in which what changes is the number of GeH₃ groups on the centre", "GeH(GeH₃)₂–SiH₃ with each etchant"], "structures_ang": {"the separate cluster": ["Si -0.802 1.005 1.896", "Ge -0.627 -0.116 -0.207", "Ge 0.534 1.290 -1.828", "Ge 0.560 -2.231 0.048", "H -1.515 0.162 2.893", "H -1.540 2.289 1.757", "H 0.556 1.301 2.423", "H -2.052 -0.408 -0.736", "H 0.637 0.581 -3.195", "H 1.963 1.597 -1.334", "H -0.204 2.631 -2.033", "H -0.168 -3.163 1.040", "H 0.675 -2.961 -1.307", "H 1.985 -1.978 0.582"], "the reactants' complex": ["Ge 2.709 -0.152 -0.611", "Ge 0.588 -1.309 -0.280", "Ge -0.797 -1.069 -2.276", "Si 0.970 -3.620 0.192", "O -2.202 0.735 2.665", "O -1.698 2.022 3.084", "O -2.741 1.317 0.087", "O 0.738 2.014 1.913", "O -0.278 2.365 -0.643", "H 3.465 0.029 0.723", "H 3.610 -0.961 -1.569", "H 2.481 1.241 -1.233", "H -0.150 -0.670 0.916", "H -2.297 -1.197 -1.928", "H -0.572 0.310 -2.932", "H -0.447 -2.157 -3.313", "H 1.683 -4.252 -0.949", "H 1.803 -3.787 1.413", "H -0.311 -4.346 0.401", "H -2.450 0.900 1.712", "H -0.281 3.270 -0.993", "H -2.911 0.530 -0.453", "H -1.885 1.674 -0.248", "H -0.770 2.022 2.715", "H 1.092 1.112 1.937", "H 0.455 2.142 0.978", "H 0.196 1.838 -1.308"], "saddle 1": ["Ge 1.188 -2.171 0.073", "Ge -0.840 -1.498 -1.109", "Ge -0.081 -0.656 -3.278", "Si -2.527 0.010 -0.253", "O -1.490 2.082 1.448", "O -1.030 0.858 0.806", "O 1.124 1.875 -0.405", "O 2.444 1.359 1.733", "O 0.563 0.193 2.713", "H 2.254 -1.058 0.089", "H 0.914 -2.576 1.542", "H 1.819 -3.403 -0.621", "H -1.562 -2.836 -1.438", "H 0.984 0.453 -3.099", "H -1.240 -0.043 -4.098", "H 0.564 -1.763 -4.146", "H -2.687 1.350 -0.886", "H -3.202 -0.185 1.066", "H -3.609 -0.700 -1.097", "H -2.075 1.750 2.154", "H 0.735 -0.760 2.782", "H 2.027 1.616 0.830", "H 1.365 1.347 -1.182", "H 2.620 2.184 2.217", "H 0.275 1.472 -0.063", "H 1.587 0.782 2.264", "H -0.119 0.318 1.960"], "intermediate 1": ["Ge 0.388 -0.338 -2.977", "Ge -0.326 -1.065 -0.758", "Ge -1.091 -3.374 -0.974", "Si -2.150 0.321 0.007", "O -1.227 2.359 1.858", "O -0.707 1.222 1.108", "O 1.475 2.153 -0.015", "O 2.881 0.946 1.636", "O 0.888 0.064 2.859", "H -0.827 -0.106 -3.904", "H 1.170 0.997 -2.909", "H 1.309 -1.369 -3.671", "H 0.958 -1.099 0.110", "H 0.022 -4.300 -1.517", "H -2.288 -3.475 -1.946", "H -1.552 -3.955 0.383", "H -2.380 1.692 -0.549", "H -2.840 0.020 1.295", "H -3.162 -0.396 -0.911", "H -1.535 2.956 1.151", "H 0.819 -0.902 2.791", "H 2.361 1.498 0.878", "H 0.587 1.817 0.334", "H 3.373 1.577 2.191", "H 1.554 1.798 -0.915", "H 2.102 0.528 2.221", "H 0.197 0.431 2.223"], "saddle 2": ["Ge 1.784 1.819 2.268", "Ge 1.884 0.771 0.052", "Ge 0.424 2.145 -1.364", "Si 1.916 -1.808 -0.253", "O -0.754 -2.630 0.164", "O 0.261 -1.422 0.161", "O -2.951 0.472 -0.510", "O -2.305 -1.592 -1.768", "O -1.520 0.117 1.509", "H 2.457 3.214 2.341", "H 0.321 2.034 2.741", "H 2.459 0.953 3.362", "H 3.326 1.158 -0.437", "H -0.070 1.360 -2.607", "H 1.085 3.438 -1.906", "H -0.854 2.601 -0.615", "H 2.476 -1.605 -1.627", "H 1.570 -3.296 -0.361", "H 3.048 -1.914 0.723", "H -0.147 -3.361 -0.078", "H -0.766 -0.389 1.115", "H -2.716 -0.383 -1.088", "H -2.363 0.392 0.366", "H -1.745 -2.084 -1.106", "H -2.635 1.256 -0.996", "H -3.060 -2.170 -1.961", "H -1.125 0.925 1.875"], "the products' complex": ["Ge 2.840 0.040 1.676", "Ge 1.135 -1.513 0.884", "Ge -0.953 -1.603 2.153", "Si -0.071 -1.652 -2.065", "O -1.378 2.069 -2.511", "O 0.718 -0.919 -0.820", "O 1.019 1.830 -1.087", "O -2.574 1.024 -0.253", "O -0.507 2.121 1.187", "H 3.650 -0.638 2.798", "H 2.188 1.317 2.233", "H 3.786 0.411 0.518", "H 1.705 -2.931 0.637", "H -0.906 -2.785 3.142", "H -1.162 -0.299 2.944", "H -2.139 -1.802 1.187", "H 0.486 -3.008 -2.310", "H -1.522 -1.785 -1.779", "H 0.113 -0.813 -3.274", "H -1.420 1.449 -3.255", "H 1.031 0.849 -1.011", "H 0.254 1.997 -1.685", "H 0.134 2.072 0.434", "H -1.880 1.631 -1.781", "H -2.536 0.059 -0.174", "H -0.144 1.523 1.858", "H -1.866 1.356 0.355"], "saddle 3": ["Ge 0.618 2.289 -0.288", "Ge 1.830 0.245 -0.860", "Ge 3.241 -0.334 1.052", "Si 0.769 -1.862 -1.740", "O -2.060 -1.368 -1.214", "O -0.549 -0.831 -1.038", "O -3.092 0.813 -0.559", "O -2.629 0.897 1.897", "O -0.650 -0.887 1.730", "H -0.548 2.545 -1.275", "H 0.000 2.200 1.125", "H 1.512 3.554 -0.312", "H 2.814 0.630 -2.008", "H 3.945 -1.697 0.856", "H 2.389 -0.444 2.340", "H 4.340 0.719 1.327", "H 0.202 -1.913 -3.123", "H 0.407 -3.077 -0.941", "H 2.199 -2.305 -2.092", "H -2.134 -1.995 -0.472", "H -0.520 -0.853 0.751", "H -2.552 1.497 -0.996", "H -2.694 -0.125 -0.849", "H -2.278 1.763 2.158", "H -2.916 0.903 0.483", "H -1.853 0.268 1.947", "H 0.207 -0.631 2.104"]}, "run_times": ["search by a learned potential (OrbMol-v2) plus a model of solvation (27 atoms): 584 s on 32 vCPUs (AMD EPYC).", "convergence of saddles, with the descents to their ends, by B3LYP-D4 in C-PCM water, in PySCF, 5 runs (27 atoms): 892 to 1,311 s each on 8 vCPUs (AMD EPYC).", "relaxation of the lowest candidates by B3LYP-D4 in C-PCM water, in PySCF, 5 runs (15 to 27 atoms): 55 to 662 s each on 8 vCPUs (AMD EPYC).", "vibrations by B3LYP-D4 in C-PCM water, in PySCF, 6 runs (27 atoms): 531 to 791 s each on 32 vCPUs (AMD EPYC, Intel Xeon).", "def2-TZVPD single points in PySCF, in four functionals in SMD water, and in ωB97M-V also in C-PCM and a vacuum, 13 runs (3 to 27 atoms): 18 to 1,873 s each on 4 vCPUs (AMD EPYC, Intel Xeon).", "search by a learned potential (OrbMol-v2) plus a model of solvation, 3 runs (13 to 15 atoms): 20 to 121 s each on 16 vCPUs (AMD EPYC).", "relaxation of the lowest candidates by B3LYP-D4 in C-PCM water, in PySCF, 4 runs (3 to 14 atoms): 17 to 130 s each on 4 vCPUs (AMD EPYC).", "vibrations by B3LYP-D4 in C-PCM water, in PySCF, 2 runs (14 to 15 atoms): 206 to 231 s each on 16 vCPUs (AMD EPYC).", "vibrations by B3LYP-D4 in C-PCM water, in PySCF, 3 runs (3 to 13 atoms): 7 to 184 s each on 4 vCPUs (AMD EPYC, Intel Xeon).", "search by a learned potential (OrbMol-v2) plus a model of solvation, 2 runs (3 to 4 atoms): 10 to 60 s each on 4 vCPUs (AMD EPYC)."]}